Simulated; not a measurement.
{"formula": "GeV2O4F2", "space_group": "Pnma", "property": "magnetic ordering temperature, exchange couplings and magnons", "method": {"name": "r²SCAN linear response, with a classical Monte Carlo", "program": "The DFT code and UppASD 6.0.2"}, "notes": ["The spins are turned slightly, with all the electrons free to relax, and the energy is mapped on E = −Σ J e·e over pairs of unit vectors, so a positive J favours parallel spins.", "The magnons are from linear spin-wave theory without anisotropy.", "The response leaves out the U with which the crystal was relaxed.", "The Curie–Weiss temperature is much rougher than an ordering temperature, and can have the wrong sign where couplings compete.", "A coupling's neighbours are the number of such pairs that an atom of its first site has, on average.", "With the same couplings, quantum spins S would have mean-field and Curie–Weiss temperatures (S + 1)/S times as large as these classical ones.", "The remaining notes are on the crystal's structure and ground state.", "In our tests on oxides, the gap in r²SCAN with a U missed measured ones by 0.5 eV on average, and was about as often too wide as too narrow.", "r²SCAN+U can choose the wrong magnetic order, or give one to a crystal that really has none."], "values": {"neel_temperature_K": 69, "mean_field_temperature_K": 176, "curie_weiss_temperature_K": -117, "model_keeps_the_order": true, "magnon_bandwidth_meV": 52, "fastest_magnon_speed_km_per_s": 15, "slowest_magnon_speed_km_per_s": 5.5, "mean_spins_with_what_they_induce_μB": {"V": 1.93}, "chief_couplings": [{"pair": "V–V", "distance_Å": 2.96, "neighbours": 1, "spins": "opposed", "J_meV": -29.2}, {"pair": "V–V", "distance_Å": 3.01, "neighbours": 1, "spins": "opposed", "J_meV": -9.4}, {"pair": "V–V", "distance_Å": 3.66, "neighbours": 2, "spins": "parallel", "J_meV": 3.5}, {"pair": "V–V", "distance_Å": 5.18, "neighbours": 2, "spins": "parallel", "J_meV": 0.36}]}, "structure": {"cell": {"a": 9.4, "b": 8.972, "c": 4.9}, "sites": [["Ge", "4c", 0.058, 0.25, 0.102], ["V", "8d", 0.1302, 0.5849, 0.4106], ["O", "4c", 0.2418, 0.25, 0.0528], ["O", "4c", 0.4662, 0.25, 0.7136], ["O", "8d", 0.0048, 0.0909, 0.2871], ["F", "8d", 0.2523, 0.5633, 0.0891]], "relaxed_in": "r²SCAN+U (U = 1 eV on V)", "starting_structure": "a measured one from the Crystallography Open Database"}, "ground_state": {"method": "r²SCAN+U", "program": "dft", "energy_above_hull_meV_per_atom": 0, "magnetic_order": "antiferromagnetic"}, "notes_on_the_results": {"notes": ["In this calculation it is an insulator.", "All of one atom's couplings add up to: V +45.6 meV. In such a sum each counts as positive where it favours this order. The model fades them out between 7 and 14 Å, and each sum is of the faded ones, though the chief couplings are given whole. In the model, parallel spins lie 38 meV per spin above this order, with the structure held.", "In the model this order is stable against every small turn, so no spiral, canting or other order lies lower.", "The response is on a k-mesh of 72 points, with a smearing of 0.05 eV."]}, "run_times": {"this_property": ["r²SCAN single point (36 atoms, 54 k-points, spin-polarised, light settings): 54 s on 16 vCPUs (AMD EPYC).", "r²SCAN single point with exchange couplings (36 atoms, 72 k-points, spin-polarised): 22 min on 16 vCPUs (Intel Xeon).", "UppASD, classical Heisenberg Monte Carlo temperature scan with the model's ground state and spin waves (8 spins and 920 couplings per cell, supercells of some thousands of spins): 91 s on 2 vCPUs (AMD EPYC).", "Together these used 6.3 vCPU-hours."]}}